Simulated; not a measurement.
{"reaction": "GeMe3(tBu) → GeMe3 + tBu", "what": "Loss of tBu from (tert-butyl)trimethylgermane as a radical, in the gas", "ligands": {"Me": "methyl", "tBu": "tert-butyl"}, "about": "Each species is calculated as one uncharged molecule in vacuum, in its lowest form found, whatever its form in a real solid, liquid or vapour. Molecules are chosen to fill series, and some have never been made.", "series": ["Loss of tBu from MMe3(tBu) as a radical, in the gas", "Loss of X from GeMe3X as a radical, in the gas", "Loss of tBu from Ge(tBu)Z3 as a radical, in the gas"], "method": {"program": "The DFT code, in Gaussian basis sets, with all electrons and scalar relativity (X2C).", "structures": "Shapes, conformers and spins were searched with the learned potential OrbMol-v2. The lowest few of each spin were then relaxed in PBE0-D3(BJ), which also gave the harmonic vibrations. That used x2c-TZVPPall on C and H, and the energies' basis on other atoms.", "energies": "Single points on those structures, each with a search for lower electronic states, in x2c-TZVPPall (quadruple zeta from K on) with added diffuse functions, and with no counterpoise correction. Open shells are unrestricted, and so is a singlet where that lowers it. Each species has the spin that is lowest in ωB97M-V, which is the main method. ωB97M(2) is a double hybrid.", "CCSD(T)": "On restricted Hartree–Fock orbitals, in x2c-TZVPPall, plus MP2's change on going to x2c-QZVPPall with added diffuse functions. Hf to Hg instead have cc-pwCVTZ-PP and cc-pwCVQZ-PP, with core potentials. The valence is correlated, with any shells just under it, and the rest is frozen. It isn't extrapolated to a complete basis.", "thermal_terms": "An ideal gas at 1 bar, of rigid rotors with PBE0-D3(BJ)'s unscaled harmonic vibrations. The entropy of modes under about 100 cm⁻¹ is damped by Grimme's formula. Only one conformer counts, so entropies and free energies of floppy molecules are rough. All the methods share these terms, and the spin–orbit shift.", "charges_and_bond_orders": "Intrinsic charges and spin populations come from the DFT code's own form of intrinsic atomic orbitals, and bond orders are Wiberg–Mayer indices in similar orbitals.", "spin_orbit_coupling": "Only degenerate radicals' first-order lowering is counted, from their PBE0 orbitals, or for a free atom from the DFT code's built-in PBE atom."}, "check_against_measurements": "On 36 measured main-group bond enthalpies (nearly all to H, halogens or alkyls, and none of them to Ga or In), ωB97M-V is off by a mean of 10 kJ/mol (3.1%), and passes the marks that were set beforehand. Its changes between like molecules are 18% off, and 40 of the 40 clear ones have the right sign. The other methods' mean errors are PBE0-D3(BJ) 4.7% on 39, r²SCAN-D4 5.4% on 39, ωB97M(2) 3.3%, CCSD(T) 3.3% on 38. Cases that the two ωB97M functionals were probably fitted to don't count for those.", "check_of_the_search": "Of 139 random reactions that were searched again, with 2.5 times the effort and other random starts, 0 of 263 species and 2 of 32 saddles came out over 4 kJ/mol lower. The largest fall in a barrier was 41 kJ/mol (13%). The reaction enthalpies moved by a mean of 0.1 kJ/mol (0.04%). That leaves out 1 whose repeat hadn't ended.", "products_less_reactants": {"enthalpy_at_298_K_kJ_per_mol": {"ωB97M-V": 300.3, "PBE0-D3(BJ)": 282.5, "r²SCAN-D4": 266.3, "ωB97M(2)": 311.2, "CCSD(T)": 312.1}, "agreement": "The 5 values agree on its sign. They span 46 kJ/mol, or 15% of ωB97M-V's.", "its_parts_kJ_per_mol": {"ωB97M-V electronic energy": 312.5, "spin–orbit shift": 0.0, "PBE0-D3(BJ) zero-point energy": -15.3, "heating to 298 K": 3.2}, "PBE0-D3(BJ)_entropy_at_298_K_J_per_mol_K": 206, "ωB97M-V_Gibbs_energy_at_1_bar_kJ_per_mol": {"298 K": 239, "500 K": 197, "700 K": 156}, "D3(BJ)_dispersion's_part_of_PBE0's_value_kJ_per_mol": 21.8}, "the_broken_bond_in_PBE0-D3(BJ)": {"ligand": "tBu", "distances_Å": {"Ge–C": 1.983}, "bond_order": 0.83, "relaxed_force_constant_N_per_m": 231, "ligand's_intrinsic_charge_e": -0.22, "ligand's_Bader_charge_e": -0.37, "electronic_energy_to_part_the_unrelaxed_fragments_kJ_per_mol": 331, "their_relaxation_afterwards_kJ_per_mol": {"the rest": 0, "the ligand": -36}}, "ceilings_on_the_rate": {"method": "A rough ceiling, as no path was searched: the equilibrium constant, times the rate at which the two products would rejoin if every collision of hard spheres 5 Å across did so, and at most kT/h. A barrier to rejoining, a change of spin or the need to line up makes the real rate lower, perhaps by powers of ten. It's the forward rate alone, in the high-pressure limit, so a small molecule at a reactor's pressure can be far slower, and a surface far faster. The rates aren't checked against measurements, and an error of 10 kJ/mol changes one 8-fold at 300 °C. The methods share their entropies, whose error can be tenfold too, and isn't in the spread.", "200 °C": {"log10_of_the_rate_per_s": {"ωB97M-V": -12.6, "PBE0-D3(BJ)": -10.6, "r²SCAN-D4": -8.8, "ωB97M(2)": -13.7, "CCSD(T)": -13.8}, "spread_across_methods_in_powers_of_ten": 5.1, "in_ωB97M-V": {"set_by": "the products' parting", "ΔH_kJ_per_mol": 299, "log10_of_the_prefactor_of_exp(−ΔH/RT)_per_s": 20.4}}, "300 °C": {"log10_of_the_rate_per_s": {"ωB97M-V": -6.8, "PBE0-D3(BJ)": -5.2, "r²SCAN-D4": -3.7, "ωB97M(2)": -7.8, "CCSD(T)": -7.9}, "spread_across_methods_in_powers_of_ten": 4.2, "in_ωB97M-V": {"set_by": "the products' parting", "ΔH_kJ_per_mol": 298, "log10_of_the_prefactor_of_exp(−ΔH/RT)_per_s": 20.3}}, "400 °C": {"log10_of_the_rate_per_s": {"ωB97M-V": -2.8, "PBE0-D3(BJ)": -1.4, "r²SCAN-D4": -0.2, "ωB97M(2)": -3.6, "CCSD(T)": -3.7}, "spread_across_methods_in_powers_of_ten": 3.6, "in_ωB97M-V": {"set_by": "the products' parting", "ΔH_kJ_per_mol": 297, "log10_of_the_prefactor_of_exp(−ΔH/RT)_per_s": 20.2}}}, "species": [{"species": "GeMe3(tBu)", "name": "(tert-butyl)trimethylgermane", "formula": "C7H18Ge", "spin": "singlet", "starts_relaxed": {"by the learned potential": 24, "by DFT, until clearly higher": 1}, "in_PBE0-D3(BJ)": {"bonds_to_the_centre": [{"ligand": "Me", "count": 3, "distances_Å": {"Ge–C": 1.955}, "bond_order": 0.91, "relaxed_force_constant_N_per_m": 253, "ligand's_intrinsic_charge_e": -0.25}, {"ligand": "tBu", "count": 1, "distances_Å": {"Ge–C": 1.983}, "bond_order": 0.83, "relaxed_force_constant_N_per_m": 231, "ligand's_intrinsic_charge_e": -0.22}], "angles_degrees": {"C–Ge–C": [109, 110]}, "centre's_charge_e": {"intrinsic": 0.98, "Bader": 1.58}, "dipole_moment_D": 0.05, "highest_filled_level_eV": -7.11, "orbital_gap_eV": 6.83, "zero_point_energy_kJ_per_mol": 606.4, "entropy_at_298_K_J_per_mol_K": 461, "strongest_harmonic_infrared_bands_[cm⁻¹,km/mol]": [[832, 154], [3017, 142], [3085, 88], [3111, 74], [3144, 65]], "atoms_Å": "Ge 0.000 0.000 0.000; C 0.638 -1.548 -1.009; H -0.104 -1.867 -1.742; H 1.556 -1.293 -1.540; H 0.850 -2.386 -0.343; C -0.413 1.445 -1.248; H 0.467 1.679 -1.849; H -0.711 2.348 -0.713; H -1.221 1.160 -1.923; C 1.412 0.593 1.214; H 1.078 1.438 1.818; H 2.287 0.906 0.644; H 1.711 -0.214 1.884; C -1.259 -1.541 2.070; C -1.622 -0.486 1.032; C -2.163 0.756 1.730; C -2.675 -1.041 0.081; H -0.515 -1.173 2.780; H -0.861 -2.448 1.606; H -2.146 -1.831 2.645; H -3.055 0.505 2.316; H -1.432 1.187 2.419; H -2.450 1.531 1.015; H -2.958 -0.313 -0.683; H -2.327 -1.944 -0.427; H -3.584 -1.306 0.633"}}, {"species": "GeMe3", "name": "trimethylgermanium", "formula": "C3H9Ge", "spin": "doublet", "⟨S²⟩_in_ωB97M-V": 0.751, "starts_relaxed": {"by the learned potential": 16, "by DFT, until clearly higher": 1}, "in_PBE0-D3(BJ)": {"bonds_to_the_centre": [{"ligand": "Me", "count": 3, "distances_Å": {"Ge–C": 1.962}, "bond_order": 0.94, "relaxed_force_constant_N_per_m": 238, "ligand's_intrinsic_charge_e": -0.24}], "angles_degrees": {"C–Ge–C": [110]}, "centre's_charge_e": {"intrinsic": 0.71, "Bader": 1.12}, "centre's_intrinsic_spin_population": 0.85, "dipole_moment_D": 0.63, "highest_filled_level_eV": -5.24, "orbital_gap_eV": 3.33, "zero_point_energy_kJ_per_mol": 285.1, "entropy_at_298_K_J_per_mol_K": 354, "strongest_harmonic_infrared_bands_[cm⁻¹,km/mol]": [[592, 64], [840, 120], [3043, 33], [3132, 24], [3158, 20]], "atoms_Å": "Ge 0.000 0.000 0.000; C 1.305 0.403 -1.408; H 0.815 0.469 -2.379; H 1.784 1.363 -1.193; H 2.074 -0.368 -1.454; C -1.364 1.409 0.058; H -0.885 2.368 0.274; H -2.096 1.201 0.838; H -1.881 1.484 -0.898; C 0.912 -0.106 1.733; H 1.391 0.853 1.950; H 1.676 -0.882 1.718; H 0.201 -0.328 2.529"}}, {"species": "tBu", "name": "tert-butyl radical", "formula": "C4H9", "smiles": "C[C](C)C", "spin": "doublet", "⟨S²⟩_in_ωB97M-V": 0.754}], "run_times": ["search over shapes, conformers and spins, with the learned potential OrbMol-v2, 3 runs (13 to 26 atoms): 9 to 142 s each on 4 vCPUs (AMD EPYC).", "PBE0-D3(BJ) relaxations and vibrations, in the DFT code (26 atoms): 165 s on 8 vCPUs (AMD EPYC).", "single points in four functionals, with PBE0's charges and bond orders, in the DFT code (26 atoms): 176 s on 8 vCPUs (AMD EPYC).", "PBE0-D3(BJ) relaxations and vibrations, in the DFT code, 2 runs (13 atoms): 42 to 67 s each on 4 vCPUs (AMD EPYC).", "single points in four functionals, with PBE0's charges and bond orders, in the DFT code, 2 runs (13 atoms): 39 to 63 s each on 4 vCPUs (AMD EPYC).", "CCSD(T) in a triple-zeta basis, and MP2 in a quadruple-zeta one, in the DFT code (26 atoms): 26 s on one H200.", "CCSD(T) in a triple-zeta basis, and MP2 in a quadruple-zeta one, in the DFT code (13 atoms): 96 s on 16 vCPUs (AMD EPYC).", "CCSD(T) in a triple-zeta basis, and MP2 in a quadruple-zeta one, in the DFT code (13 atoms): 83 s on 8 vCPUs (AMD EPYC).", "PBE0-D3(BJ) single points of the two unrelaxed fragments, in the DFT code (13 atoms): 10 s on 8 vCPUs (AMD EPYC)."]}